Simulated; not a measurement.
{"formula": "YPt2ZnAl", "space_group": "I-4m2", "property": "plasma frequency and Fermi velocity", "method": {"name": "r²SCAN", "program": "The DFT code and BoltzTraP2 26.3.1", "known_error": "In our tests on 28 metals, its plasma frequencies missed the measured ones by 13% in the median and were mostly too high, most of all in the magnets Fe and FeSn, at 1.7 and 2.6 times the measured."}, "notes": ["BoltzTraP2 interpolated the bands from 210 irreducible k-points. The sums over the Fermi surface are at 300 K, without spin–orbit coupling. The plasma frequency is Drude's, unscreened. All electrons are taken to have one mean free path λ, which isn't calculated. Correlations that make electrons heavier are left out."], "values": {"plasma_frequency_eV": 5.66, "rms_fermi_velocity_1e5_m_per_s": 7.11, "resistivity_times_mean_free_path_1e-16_ohm_m2": 11.2, "lowest_plasma_frequency_eV": 4.82, "highest_plasma_frequency_eV": 6.03, "resistivity_times_mean_free_path_along_best_axis_1e-16_ohm_m2": 9.72, "resistivity_times_mean_free_path_along_worst_axis_1e-16_ohm_m2": 16.3}, "structure": {"cell": {"a": 3.899, "c": 11.983}, "sites": [["Y", "2a", 0, 0, 0], ["Pt", "4e", 0, 0, 0.3871], ["Zn", "2c", 0, 0.5, 0.25], ["Al", "2d", 0, 0.5, 0.75]], "relaxed_in": "r²SCAN", "starting_structure": "a calculated one from the Alexandria database"}, "ground_state": {"method": "r²SCAN", "program": "dft", "energy_above_hull_meV_per_atom": 39, "magnetic_order": "none"}, "notes_on_the_results": {"notes": ["The plasma frequency is 6.03 eV in the ab plane and 4.82 along c, with a root mean square of 5.66. On their own k-mesh, these sums have 0.44 states per eV and atom at the Fermi level.", "The resistivity times λ is 9.72 × 10⁻¹⁶ Ω m² in the ab plane and 16.3 along c, with a harmonic mean of 11.2."]}, "run_times": {"this_property": ["r²SCAN single point with band energies, 3 runs (5 atoms, 512 k-points): from 14 s (bands at 87 k-points) to 29 s (bands at 320 k-points) on 4 vCPUs, summing to 63 s.", "BoltzTraP2, band interpolation and Boltzmann transport, 2 runs (5 atoms, 5 bands): 10 s (210 irreducible k-points) and 12 s (87 irreducible k-points) on 4 vCPUs (AMD EPYC).", "Together these used 5.7 vCPU-minutes."]}}